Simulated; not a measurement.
{"formula": "CsVH2Cl8", "space_group": "C2/m", "property": "spin–orbit splittings at the band edges", "method": {"name": "r²SCAN with spin–orbit coupling", "program": "dft", "known_error": "In our tests on 11 semiconductors with no atom heavier than tellurium, r²SCAN's split-off energies were typically 5% under the measured ones (in Carrier and Wei, arXiv:cond-mat/0403409), while its gaps are usually too narrow, and its spin splittings have had only one test against measurement (Sakano et al., arXiv:1205.3005)."}, "notes": ["The bands, and so the gap, were made self-consistent with spin–orbit coupling, with no atom moved.", "The crystal has an inversion, which with time reversal keeps every level twofold, so no band's spins are split.", "Coordinates of k are in the reciprocal axes of the conventional cell."], "caution": "The crystal's structure or ground state is in some doubt; see the notes after the results.", "values": {"r²SCAN_gap_without_the_coupling_eV": 0.98, "r²SCAN_gap_with_the_coupling_eV": 0.98, "valence_top_at": "near k = (0.17, 0, 0)", "conduction_bottom_at": "zone-boundary point k = (1, 0, 0)", "valence_spin_splitting_meV": 0, "valence_spin_splitting_coefficient_α_eV_Å": 0, "conduction_spin_splitting_meV": 0, "conduction_spin_splitting_coefficient_α_eV_Å": 0}, "structure": {"cell": {"a": 10.418, "b": 6.648, "c": 9.083, "beta": 105.57}, "sites": [["Cs", "2a", 0, 0, 0], ["V", "2c", 0, 0, 0.5], ["H", "4i", 0.2884, 0, 0.7642], ["Cl", "4i", 0.2224, 0, 0.521], ["Cl", "4i", 0.3266, 0, 0.9147], ["Cl", "8j", 0.0304, 0.2423, 0.6803]], "relaxed_in": "r²SCAN+rVV10", "starting_structure": "a calculated one from the Alexandria database"}, "ground_state": {"method": "r²SCAN+rVV10", "program": "dft", "energy_above_hull_meV_per_atom": 33, "magnetic_order": "none"}, "notes_on_the_results": {"notes": ["Without the coupling, neither edge is a threefold level that lies clear of the other bands, so no split-off energy is given.", "The remaining notes are on the crystal's structure and ground state.", "The crystal's relaxation began in space group P-1 with 12 atoms in the primitive cell, and ended within 0.03 Å of the higher symmetry of space group C2/m.", "At its size, the gap in r²SCAN+rVV10 is typically 20 to 40% too narrow, by our tests, and can be under half the real one."]}, "run_times": {"this_property": ["r²SCAN single point (12 atoms, 32 k-points): 5 s on 4 vCPUs (AMD EPYC).", "r²SCAN single point (12 atoms, 140 k-points): 12 s on 16 vCPUs (Intel Xeon).", "r²SCAN single point with band energies, 2 runs (12 atoms, 32 k-points): 8 s (bands at 155 k-points) and 10 s (bands at 91 k-points) on 16 vCPUs (Intel Xeon).", "r²SCAN single point with band energies (12 atoms, 32 k-points, bands at 15 k-points): 6 s on 4 vCPUs (AMD EPYC).", "r²SCAN+SOC single point with band energies (12 atoms, 32 k-points, with a search for the band edges over many further k-points): 17 s on 16 vCPUs (Intel Xeon).", "Together these used 13 vCPU-minutes."]}}